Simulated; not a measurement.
{"formula": "GdVO3", "space_group": "Pnma", "property": "phonon spectrum", "method": {"name": "harmonic phonons by finite displacements in r²SCAN+U", "program": "The DFT code for the forces and phonopy 4.13 for the interpolation, with our own scripts for the force constants and sums", "known_error": "In our tests of r²SCAN on magnetic insulators, mostly with a U, the highest optical frequency at Γ, without any longitudinal shift, was typically 1% from the measured one and at worst 35% (17 crystals), and the entropy, which lacks the spins' part, up to 22% too low (4)."}, "notes": ["The force constants are from frozen waves at 8 distinct wavevectors, on a superlattice that is at least 10 Å across.", "The LO–TO splitting is from Born charges and ε∞ found by perturbation theory with PBEsol+U, on the crystal as relaxed in PBEsol+U, with a U of 2.4 eV on V, so the longitudinal modes and the highest frequency are less sure than the rest.", "The sums over the modes are given whether or not the crystal survives to each temperature, and leave out anharmonicity, thermal expansion and the spins' part.", "The forces are those of its calculated ferrimagnetic order at 0 K.", "An instability between the calculated wavevectors could be missed, as could a weak one to a uniform strain.", "The Debye temperature is that of a Debye spectrum with the same mean frequency, and can lie far from the usual one, which rests on the sound waves.", "The dispersion's lines are in the reciprocal axes of the conventional cell, and run from Γ up to the wave that doubles the primitive cell. A point with * is interpolated, which is least sure for the lowest branches, and can make a real mode imaginary. At ζ = 0 the longitudinal modes have their shift for that direction.", "Wavevectors q are in the reciprocal axes of the conventional cell.", "The remaining notes are on the crystal's structure and ground state.", "In our tests on oxides, the gap in r²SCAN with a U missed measured ones by 0.5 eV on average, and was about as often too wide as too narrow.", "r²SCAN+U can choose the wrong magnetic order, or give one to a crystal that really has none."], "structure": {"cell": {"a": 5.701, "b": 7.59, "c": 5.331}, "sites": [["Gd", "4c", 0.0675, 0.25, 0.4822], ["V", "4a", 0, 0, 0], ["O", "4c", 0.4626, 0.25, 0.6054], ["O", "8d", 0.1918, 0.5531, 0.6988]], "relaxed_in": "r²SCAN+U (U = 1 eV on V)", "starting_structure": "a calculated one from the Materials Project"}, "values": {"has_imaginary_modes": false, "highest_frequency_cm-1": 670, "optical_frequencies_at_gamma_cm-1": [91, 107, 110, 111, 123, 126, 135, 152, 160, 166, 182, 184, 191, 199, 231, 251, 265, 275, 280, 295, 301, 313, 316, 322, 328, 328, 334, 347, 351, 352, 353, 374, 394, 405, 407, 412, 423, 431, 439, 448, 476, 477, 486, 506, 511, 516, 520, 521, 521, 524, 534, 538, 541, 553, 627, 659, 661], "frequencies_at_zone_boundary_cm-1": {"q = (0, 1/2, 0)": [70, 70, 76, 76, 105, 105, 110, 110, 132, 132, 142, 142, 182, 182, 194, 194, 236, 236, 263, 263, 277, 277, 286, 286, 314, 314, 321, 321, 339, 339, 345, 345, 376, 376, 380, 380, 398, 398, 421, 421, 454, 454, 465, 465, 503, 503, 510, 510, 515, 515, 524, 524, 526, 526, 535, 535, 648, 648, 669, 669], "q = (1/2, 0, 1/2)": [81, 81, 99, 99, 100, 100, 100, 100, 116, 116, 161, 161, 180, 180, 213, 213, 242, 242, 246, 246, 263, 263, 266, 266, 279, 279, 316, 316, 330, 330, 356, 356, 378, 378, 390, 390, 414, 414, 417, 417, 442, 442, 445, 445, 492, 492, 520, 520, 522, 522, 530, 530, 540, 540, 558, 558, 616, 616, 660, 660], "q = (1/2, 0, 0)": [85, 85, 87, 87, 109, 109, 120, 120, 124, 124, 130, 130, 175, 175, 231, 231, 238, 238, 248, 248, 269, 269, 278, 278, 289, 289, 310, 310, 328, 328, 347, 347, 365, 365, 391, 391, 416, 416, 435, 435, 435, 435, 450, 450, 506, 506, 518, 518, 521, 521, 533, 533, 535, 535, 543, 543, 627, 627, 662, 662], "q = (1/2, 1/2, 0)": [86, 86, 86, 86, 100, 100, 100, 100, 133, 133, 133, 133, 222, 222, 222, 222, 246, 246, 246, 246, 268, 268, 268, 268, 300, 300, 300, 300, 344, 344, 344, 344, 376, 376, 376, 376, 419, 419, 419, 419, 443, 443, 443, 443, 512, 512, 512, 512, 523, 523, 523, 523, 540, 540, 540, 540, 653, 653, 653, 653], "q = (0, 0, 1/2)": [87, 87, 89, 89, 96, 96, 108, 108, 118, 118, 144, 144, 183, 183, 227, 227, 234, 234, 244, 244, 264, 264, 279, 279, 301, 301, 311, 311, 327, 327, 343, 343, 377, 377, 394, 394, 399, 399, 425, 425, 437, 437, 454, 454, 498, 498, 513, 513, 519, 519, 535, 535, 538, 538, 553, 553, 639, 639, 665, 665], "q = (1/2, 1/2, 1/2)": [89, 89, 89, 89, 99, 99, 99, 99, 131, 131, 131, 131, 224, 224, 224, 224, 242, 242, 242, 242, 254, 254, 254, 254, 295, 295, 295, 295, 351, 351, 351, 351, 392, 392, 392, 392, 404, 404, 404, 404, 440, 440, 440, 440, 506, 506, 506, 506, 530, 530, 530, 530, 545, 545, 545, 545, 646, 646, 646, 646], "q = (0, 1/2, 1/2)": [91, 91, 97, 97, 100, 100, 108, 108, 114, 114, 122, 122, 214, 214, 227, 227, 245, 245, 248, 248, 259, 259, 265, 265, 286, 286, 320, 320, 343, 343, 352, 352, 375, 375, 377, 377, 398, 398, 412, 412, 452, 452, 453, 453, 496, 496, 509, 509, 522, 522, 530, 530, 539, 539, 557, 557, 653, 653, 660, 660]}, "dispersion_cm-1": {"(ζ, 0, 0)": {"ζ = 0": [0, 0, 0, 91, 107, 111, 113, 123, 126, 135, 152, 160, 166, 182, 184, 191, 217, 231, 251, 265, 275, 281, 295, 301, 314, 316, 322, 328, 328, 334, 347, 351, 352, 353, 374, 394, 405, 412, 423, 431, 432, 448, 476, 477, 486, 488, 506, 511, 520, 521, 521, 524, 534, 538, 541, 553, 604, 627, 659, 661], "ζ = 1/4*": [50, 52, 81, 93, 104, 109, 114, 122, 122, 132, 135, 149, 166, 189, 198, 218, 218, 227, 253, 255, 275, 282, 283, 289, 302, 308, 315, 321, 324, 337, 343, 352, 358, 359, 381, 400, 401, 413, 427, 432, 436, 444, 462, 466, 496, 501, 506, 515, 520, 523, 524, 526, 536, 539, 547, 548, 613, 629, 659, 663], "ζ = 1/2": [85, 85, 87, 87, 109, 109, 120, 120, 124, 124, 130, 130, 175, 175, 231, 231, 238, 238, 248, 248, 269, 269, 278, 278, 289, 289, 310, 310, 328, 328, 347, 347, 365, 365, 391, 391, 416, 416, 435, 435, 435, 435, 450, 450, 506, 506, 518, 518, 521, 521, 533, 533, 535, 535, 543, 543, 627, 627, 662, 662]}, "(0, ζ, 0)": {"ζ = 0": [0, 0, 0, 91, 107, 110, 111, 123, 126, 135, 152, 160, 182, 184, 191, 199, 199, 231, 251, 265, 275, 280, 295, 301, 313, 316, 322, 328, 333, 347, 351, 352, 353, 374, 377, 394, 405, 407, 412, 431, 439, 448, 476, 476, 477, 487, 506, 511, 516, 520, 521, 521, 524, 534, 538, 553, 627, 647, 659, 661], "ζ = 1/4*": [37, 41, 70, 91, 102, 103, 109, 119, 128, 132, 147, 153, 182, 184, 192, 198, 211, 250, 251, 264, 272, 272, 292, 304, 305, 313, 321, 333, 338, 342, 343, 351, 363, 374, 377, 394, 400, 406, 410, 429, 442, 455, 468, 473, 490, 495, 506, 512, 514, 517, 522, 522, 526, 534, 534, 545, 634, 656, 658, 666], "ζ = 1/2": [70, 70, 76, 76, 105, 105, 110, 110, 132, 132, 142, 142, 182, 182, 194, 194, 236, 236, 263, 263, 277, 277, 286, 286, 314, 314, 321, 321, 339, 339, 345, 345, 376, 376, 380, 380, 398, 398, 421, 421, 454, 454, 465, 465, 503, 503, 510, 510, 515, 515, 524, 524, 526, 526, 535, 535, 648, 648, 669, 669]}, "(0, 0, ζ)": {"ζ = 0": [0, 0, 0, 91, 107, 110, 111, 123, 126, 135, 152, 160, 166, 184, 191, 199, 216, 231, 251, 265, 275, 280, 295, 307, 313, 316, 328, 328, 334, 335, 347, 351, 353, 353, 374, 394, 405, 407, 412, 423, 439, 448, 476, 477, 486, 505, 509, 511, 516, 520, 521, 521, 524, 534, 541, 553, 627, 628, 659, 661], "ζ = 1/4*": [51, 53, 91, 94, 94, 112, 113, 117, 118, 126, 129, 155, 169, 200, 207, 213, 213, 229, 246, 248, 276, 289, 295, 298, 299, 300, 309, 325, 330, 340, 340, 345, 366, 371, 379, 396, 404, 409, 414, 417, 433, 447, 461, 471, 490, 503, 505, 517, 519, 520, 521, 532, 535, 539, 544, 555, 633, 633, 661, 664], "ζ = 1/2": [87, 87, 89, 89, 96, 96, 108, 108, 118, 118, 144, 144, 183, 183, 227, 227, 234, 234, 244, 244, 264, 264, 279, 279, 301, 301, 311, 311, 327, 327, 343, 343, 377, 377, 394, 394, 399, 399, 425, 425, 437, 437, 454, 454, 498, 498, 513, 513, 519, 519, 535, 535, 538, 538, 553, 553, 639, 639, 665, 665]}}, "density_of_states": {"bin_width_cm-1": 40, "percent_of_modes": [0, 2, 12, 6, 2, 7, 9, 8, 7, 7, 7, 5, 8, 12, 0, 2, 5]}, "mean_frequency_cm-1": 343, "mean_frequency_by_element_cm-1": {"Gd": 131, "V": 307, "O": 426}, "debye_temperature_of_the_mean_frequency_K": 659, "widest_gap_cm-1": 46, "branch_groups": [{"branches": 56, "range_cm-1": [0, 558], "kinetic_energy_percent": {"O": 58, "Gd": 21, "V": 21}}, {"branches": 4, "range_cm-1": [604, 670], "kinetic_energy_percent": {"O": 93}}], "zero_point_energy_meV_per_atom": 63.8, "vibrational_free_energy_meV_per_atom": {"50 K": 64, "100 K": 62, "200 K": 53, "298 K": 37, "600 K": -49, "1000 K": -220}, "vibrational_entropy_J_per_K_mol_atoms": {"50 K": 1.2, "100 K": 4.6, "200 K": 12.4, "298 K": 19.4, "600 K": 34.6, "1000 K": 46.8}, "isochoric_heat_capacity_J_per_K_mol_atoms": {"50 K": 2.8, "100 K": 7.5, "200 K": 15.4, "298 K": 19.5, "600 K": 23.3, "1000 K": 24.3}, "isochoric_specific_heat_at_298_K_J_per_g_K": 0.38, "mean_on_site_force_constant_N_per_m": {"Gd": 208, "V": 322, "O": 188}, "rms_displacement_along_one_axis_at_298_K_Å": {"Gd": 0.066, "V": 0.057, "O": 0.073}, "rms_displacement_along_one_axis_at_0_K_Å": {"Gd": 0.031, "V": 0.036, "O": 0.054}, "rms_displacement_by_axis_at_298_K_Å": {"Gd": {"a": 0.063, "b": 0.068, "c": 0.067}, "V": {"a": 0.057, "b": 0.056, "c": 0.058}, "O": {"a": 0.073, "b": 0.074, "c": 0.073}}}, "measured": ["Measured: heat capacity 98.4 J/(mol K) (298 K).", "Measured: standard entropy 108.2 J/(mol K), or 21.64 J/(K·mol of atoms) (298 K).", "Measured: standard entropy 108.2 J/(mol K) (298 K)."], "ground_state": {"method": "r²SCAN+U", "program": "dft", "energy_above_hull_meV_per_atom": 0, "magnetic_order": "ferrimagnetic"}, "notes_on_the_results": {"notes": ["The optical frequencies at Γ are without the shift of the longitudinal modes, which takes none above the highest.", "The zone's boundary is listed only where a wave doubles the cell. The softest mode there has 74% of its kinetic energy on Gd, 13% on V and 13% on O, and moves the atoms mostly along c. Gd moves furthest."]}, "run_times": {"this_property": ["r²SCAN+U single point, 81 runs (spin-polarised): from 28 s (20 atoms, 256 k-points) to 8.3 min (40 atoms, 128 k-points) on 16 vCPUs (AMD EPYC), summing to 6.6 h.", "PBEsol+U single point, 5 runs (20 atoms, spin-polarised): from 9 s (24 k-points, light settings) to 39 s (180 k-points) on 4 vCPUs (AMD EPYC), summing to 86 s.", "PBEsol+U single point (20 atoms, 192 k-points, spin-polarised): 20 s on 16 vCPUs (AMD EPYC).", "PBEsol+U search for the lowest filling of the orbitals, 2 runs (20 atoms, 18 k-points, spin-polarised, light settings): 13 s to 3.6 min each on 4 vCPUs (AMD EPYC).", "PBEsol+U relaxation (20 atoms, 90 k-points, spin-polarised, 8 steps): 23 s on 16 vCPUs (AMD EPYC).", "PBEsol+U single point with band energies, 2 runs (20 atoms, 180 k-points, spin-polarised): 17 s (bands at 32 k-points) and 28 s (bands at 117 k-points) on 16 vCPUs (AMD EPYC).", "PBEsol+U DFPT permittivity and Born charges with their ground state (20 atoms, 96 k-points, 384-point k-mesh for the field's response in a reduced basis, spin-polarised): 6.1 min on 16 vCPUs (AMD EPYC).", "phonopy, phonon spectrum and thermal properties from given force constants (20 atoms): 8 s on 4 vCPUs (Intel Xeon).", "phonopy, phonon density of states from given force constants (20 atoms): 2 s on 4 vCPUs (Intel Xeon).", "phonopy, phonon dispersion from given force constants (20 atoms): 2 s on 4 vCPUs (Intel Xeon).", "Together these used 108 vCPU-hours."]}}